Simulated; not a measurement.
{"formula": "Sr2Au3ZnGe4", "space_group": "P-4m2", "property": "optical response and colour of a metal", "method": {"name": "r²SCAN", "program": "dft", "known_error": "In our tests on 21 metals, its reflectance near 633 nm missed the measured one by 4 percentage points in the median, but by 19 to 28 in copper, TiN and AuAl₂, and in an earlier test by 38 in VN."}, "notes": ["The spectrum is that of independent particles, without local fields or spin–orbit coupling. The free electrons' damping isn't calculated, but taken as 0.1 eV. The transitions between bands are smeared by 0.1 eV, and their lifetimes, which would smooth peaks and dips, are left out.", "A reflectance is a flat surface's at normal incidence, and the colour is that of its mirror reflection in daylight. They and ε are means over polarisations. The film is free-standing and has that mean ε, and the sunlight is AM1.5G. The sphere is far smaller than the wavelength, and a value for a range is a mean over photon energy. The dip is the lowest clear local minimum from 390 to 750 nm, and its place is only rough.", "r²SCAN puts the filled d bands of Au too high, so any transitions from them begin too low, in a true metal by some tenths of an eV.", "The lowest plasmon is taken as the first energy at which ε₁ rises through zero with an ε₂ under 2, or under 5 if that zero is sharp. The strongest peak of energy loss can lie far higher. Over 8 eV ε₁ often grazes zero, so the plasmon can be many eV wide, and another zero could have counted. Its energy hasn't been tested against measurement."], "structure": {"cell": {"a": 4.411, "c": 10.875}, "sites": [["Sr", "2g", 0, 0.5, 0.2473], ["Au", "1a", 0, 0, 0], ["Au", "2g", 0, 0.5, 0.6335], ["Zn", "1b", 0.5, 0.5, 0], ["Ge", "1c", 0.5, 0.5, 0.5], ["Ge", "1d", 0, 0, 0.5], ["Ge", "2g", 0, 0.5, 0.8677]], "relaxed_in": "r²SCAN", "starting_structure": "a calculated one from the Alexandria database"}, "values": {"unscreened_plasma_energy_of_free_electrons_eV": 4.66, "least_unscreened_plasma_energy_over_polarisations_eV": 3.39, "polarisation_of_plasmon_and_onset": "across c", "lowest_plasmon_eV": 12.96, "interband_onset_eV": null, "reflectance_percent": {"450 nm": 47, "550 nm": 44, "633 nm": 47, "650 nm": 48}, "permittivity_at_633_nm": {"ε1": -1.9, "ε2": 11}, "dip_in_reflectance": {"wavelength_nm": 580, "reflectance_percent": 43}, "interband_ε2": {"0.5 eV": 86, "0.75 eV": 36, "1 eV": 24, "1.25 eV": 20, "1.5 eV": 16, "2 eV": 11, "3 eV": 12, "5 eV": 6.8}, "plasmonic_quality_−ε1/ε2_at_633_nm": 0.17, "colour_CIELAB": {"L*": 73, "a*": 1, "b*": -2, "C*": 3}, "sunlight_absorbed_by_an_opaque_piece_percent": 40, "daylight_through_a_10_nm_film_percent": 36, "width_of_hyperbolic_range_eV": 0.0, "absorption_of_a_small_sphere_in_water_um2_per_um3": {"400 to 700 nm": 19, "700 to 1350 nm": 7.2}, "mean_interband_ε2_from_800_to_2500_nm": 32}, "ground_state": {"method": "r²SCAN", "program": "dft", "energy_above_hull_meV_per_atom": 13, "magnetic_order": "none"}, "notes_on_the_results": {"notes": ["The free electrons' plasma energy is 4.66 eV (5.2 across c and 3.4 along c). The plasmon is given for light polarised across c, where the crystal conducts best. With the transitions between bands, the lowest plasmon lies at 12.96 eV, where that polarisation's ε₁ rises through zero and ε₂, with the free electrons' part, is 0.78.", "Up to 8 eV, the mean ε₂ of the transitions between bands has a local peak of 14 at 2.6 eV. For light polarised across c, the ε₂ of the transitions between bands is already over 1 at 0.3 eV, the lowest energy that is looked at, so no onset is given. A clear window, in which it stays under 1 just above the plasmon, is looked for only where the plasmon lies under 5 eV.", "At 633 nm, by axis, ε is −3.2 + 13i across c and 0.76 + 7.8i along c. Depending on the polarisation, it reflects 52% across c and 36% along c, a contrast of 16 points.", "The absorption of a small sphere of it in water has no strong, clear peak between 0.5 and 5 eV, but rises to 77 μm² per μm³ by 5 eV. The sphere's plasmon needs ε₁ near −3.5 and a small ε₂.", "From 1.93 eV to 3.27 eV, ε₁ is negative for one polarisation and positive for another. But to count as hyperbolic it has to be larger in size than ε₂ in both, and no such range is 0.05 eV wide. Within that stretch it comes nearest at 2.00 eV, where ε is −2.8 + 13i across c and 1.6 + 7.7i along c."]}, "run_times": {"this_property": ["r²SCAN single point with independent-particle optics (10 atoms, 294 k-points, 147-point k-mesh for the optics, 145 bands, k·p interpolation between the k-points): 90 s on 4 vCPUs (AMD EPYC)."]}}